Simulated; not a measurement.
{"material": "ScGa on AlN(0001)", "family": "contacts to nitride semiconductors", "design": {"semiconductor": "AlN", "face": "(0001)", "contact": "ScGa"}, "name": "ScGa on AlN(0001)", "semiconductor": "AlN", "semiconductor_face": "(0001)", "contact": "ScGa", "contact_structure": "relaxed from COD 2310243", "contact_space_group": "Cmcm", "spin": "none, so any magnetic order is left out", "terminating_element": null, "segregated_element": null, "method": "Periodic cells of alternating semiconductor and contact, each with two interfaces and its own orientation of the contact, which takes the strain. The learned potential PET-MAD chose each cell's endings and arrangement. Our DFT code then relaxed all but the semiconductor's middle in r²SCAN (PAW, 480 eV). A barrier joins r²SCAN's Fermi level to the bulk's HSE06 band edges through the electrostatic potential in that middle, with spin–orbit coupling in the valence edge. It is the named face's, and the interface energy is the mean of that face's and the opposite one's. The interface energy is against the bulk semiconductor and the strained contact, whose strain energy is the learned potential's, at the chemical potentials given, which are in the middle of any range that is left free, and against the pure element for any added atoms. That with no reservoir has each cell at the potentials that favour it least, of those that the two crystals allow. A relaxation has settled once its forces are under 0.12 eV/Å and the next step promises under 0.03 eV, or once they are under 0.35 eV/Å and two steps have gained under 0.03 eV.", "check_against_measurements": {"summary": "This method failed its comparison with measurements on such contacts. Against published electron barriers of 13 contacts on GaN and AlN, it was 1.16 eV off (root mean square), though studies of n-type and p-type layers differ by more than that among themselves. Within one study, the difference between two contacts was 1.00 eV off, which is worse than the 0.42 eV of predicting none. AlGaN₂, BN, most compounds and interface energies are unchecked. That comparison came before the search was made to favour stoichiometric faces, and a rerun of most of its cases was still worse than predicting none. The calculated gaps of GaN and AlN are 3.15 and 5.61 eV, against a measured 3.43 (Liu et al., MRS Proceedings) and 6.02 (Physical Review B 82, 075208, 2010). So these values are this method's, and aren't known to be a real contact's.", "properties": {}}, "notes": ["on this polar face the barrier is rough, as the potential's slope in the semiconductor's middle is followed in a straight line to the face", "every interface is clean and at 0 K; the search lets the outer 3 to 4 Å of each crystal mix, which for a reactive metal can take up most or all of the contact, as that may be only 11 Å thick", "the search is short and can miss the lowest arrangement, and the barriers have no image lowering or band bending", "the k-mesh is shifted to leave out the zone's centre, so states at a band's very edge aren't sampled; a negative barrier means that the Fermi level lies in the band, and its size is rough", "VASP supplied the band edges' small steps from the k-mesh to the true extrema, and the spin–orbit shift", "in choosing the cells, any more or less N than a stoichiometric face has was priced at whichever end of the semiconductor's range of chemical potentials favours it least", "the search could add or remove outer atoms, so the element that meets the contact needn't be the one that usually ends this face"], "caution": "Some of these results are doubtful; see the notes after them.", "electron_barrier_eV": 2.57, "hole_barrier_eV": 3.04, "hse06_band_gap_eV": 5.61, "interface_energy_J_per_m2": 1.5, "interface_energy_with_no_reservoir_J_per_m2": 1.98, "values_are": "means over the cells", "cells_without_a_result": 0, "barrier_standard_error_eV": 0.14, "barrier_standard_error_is": "from the 0.27 eV by which such a contact's cells usually scatter", "chemical_potentials_against_the_elements_eV": {"Al": -1.63, "N": -1.63, "Sc": -0.7, "Ga": -0.7}, "cells": [{"contact_face": "(111)", "contact_strains_percent": [1.2, -2.2], "area_angstrom2": 58.5, "formula": "Al63Ga17N63Sc21", "electron_barrier_eV": 2.43, "hole_barrier_eV": 3.18, "interface_energy_J_per_m2": 1.65, "rough_electron_barrier_at_the_opposite_face_eV": 1.58, "k_mesh": [6, 4, 1], "largest_force_eV_per_angstrom": 0.118, "relaxation_settled": true, "thickest_mixed_layer_angstrom": 0.0, "contact_atoms": 38, "contact_atoms_over_3.6_angstrom_from_the_semiconductors": 24, "structure_from_the_learned_potential": {"lattice_angstrom": [[0.0, 5.38, 0.0], [-10.871, -2.69, 0.0], [-3.725, 0.681, 35.56]], "species": ["Sc", "Sc", "Ga", "Ga", "Ga", "Sc", "Sc", "Sc", "Sc", "Sc", "N", "N", "N", "N", "N", "N", "N", "Al", "Al", "Al", "Al", "Al", "Al", "Al", "N", "N", "N", "N", "N", "N", "N", "Al", "Al", "Al", "Al", "Al", "Al", "Al", "N", "N", "N", "N", "N", "N", "N", "Al", "Al", "Al", "Al", "Al", "Al", "Al", "N", "N", "N", "N", "N", "N", "N", "Al", "Al", "Al", "Al", "Al", "Al", "Al", "N", "N", "N", "N", "N", "N", "N", "Al", "Al", "Al", "Al", "Al", "Al", "Al", "N", "N", "N", "N", "N", "N", "N", "Al", "Al", "Al", "Al", "Al", "Al", "Al", "N", "N", "N", "N", "N", "N", "N", "Al", "Al", "Al", "Al", "Al", "Al", "Al", "N", "N", "N", "N", "N", "N", "N", "Al", "Al", "Al", "Al", "Al", "Al", "Al", "N", "N", "N", "N", "N", "N", "N", "Al", "Al", "Al", "Al", "Al", "Al", "Al", "Ga", "Ga", "Sc", "Sc", "Ga", "Ga", "Sc", "Sc", "Ga", "Ga", "Sc", "Sc", "Sc", "Sc", "Ga", "Ga", "Ga", "Ga", "Sc", "Sc", "Sc", "Sc", "Ga", "Ga", "Ga", "Ga", "Sc", "Sc"], "cartesian_positions_angstrom": [[-10.211, 2.404, -14.747], [-4.571, 0.801, -14.346], [-2.019, 4.874, -14.108], [-7.777, 1.211, -13.833], [-6.204, -0.297, -12.346], [-8.947, -1.698, -12.134], [-3.345, 3.706, -12.073], [-6.116, 2.407, -12.053], [-10.817, 0.856, -12.13], [-1.554, 0.875, -11.895], [-9.357, -0.045, -10.432], [0.002, 5.321, -10.434], [-1.57, 2.625, -10.416], [-7.729, 2.743, -10.352], [-3.046, -0.05, -10.363], [-4.687, 2.744, -10.331], [-6.221, 0.117, -10.243], [-9.264, 1.758, -9.734], [-7.748, -0.833, -9.679], [-4.68, -0.826, -9.663], [-3.171, 1.758, -9.683], [-10.846, -0.948, -9.669], [-1.538, 4.404, -9.647], [-6.229, 1.844, -9.524], [-9.312, 1.785, -7.848], [-7.771, -0.882, -7.8], [-3.113, 1.786, -7.816], [-4.658, -0.881, -7.788], [-10.873, -0.918, -7.815], [-1.542, 4.456, -7.797], [-6.213, 1.817, -7.707], [-9.322, 0.002, -7.175], [-10.862, 2.67, -7.176], [-3.099, -0.004, -7.166], [-1.555, 2.666, -7.167], [-7.788, 2.708, -7.152], [-6.216, -0.0, -7.14], [-4.644, 2.709, -7.141], [-9.324, 0.002, -5.299], [-6.214, -0.002, -5.274], [-7.777, 2.694, -5.282], [-3.1, -0.001, -5.292], [-4.651, 2.693, -5.275], [0.002, -0.005, -5.3], [-1.552, 2.683, -5.295], [0.0, 1.788, -4.669], [-7.77, -0.894, -4.662], [-9.321, 1.791, -4.662], [-4.656, -0.894, -4.66], [-6.214, 1.797, -4.667], [-1.551, 4.479, -4.669], [-3.103, 1.79, -4.661], [0.0, 1.793, -2.781], [-7.765, -0.897, -2.781], [-9.318, 1.793, -2.781], [-4.659, -0.897, -2.781], [-6.212, 1.793, -2.781], [-1.553, 4.483, -2.781], [-3.106, 1.793, -2.781], [-9.318, 0.0, -2.193], [-6.212, 0.0, -2.193], [-7.765, 2.69, -2.193], [-3.106, 0.0, -2.193], [-4.659, 2.69, -2.193], [0.0, 0.0, -2.193], [-1.553, 2.69, -2.193], [-9.318, 0.0, -0.294], [-6.212, 0.0, -0.294], [-7.765, 2.69, -0.294], [-3.106, 0.0, -0.294], [-4.659, 2.69, -0.294], [0.0, 0.0, -0.294], [-1.553, 2.69, -0.294], [0.0, 1.793, 0.294], [-7.765, -0.897, 0.294], [-9.318, 1.793, 0.294], [-4.659, -0.897, 0.294], [-6.212, 1.793, 0.294], [-1.553, 4.483, 0.294], [-3.106, 1.793, 0.294], [0.0, 1.793, 2.193], [-7.765, -0.897, 2.193], [-9.318, 1.793, 2.193], [-4.659, -0.897, 2.193], [-6.212, 1.793, 2.193], [-1.553, 4.483, 2.193], [-3.106, 1.793, 2.193], [-9.318, 0.0, 2.781], [-6.212, 0.0, 2.781], [-7.765, 2.69, 2.781], [-3.106, 0.0, 2.781], [-4.659, 2.69, 2.781], [0.0, 0.0, 2.781], [-1.553, 2.69, 2.781], [-9.312, -0.005, 4.679], [-6.209, 0.002, 4.698], [-7.757, 2.688, 4.685], [-3.111, 0.006, 4.687], [-4.657, 2.695, 4.701], [-0.003, -0.004, 4.702], [-1.563, 2.689, 4.686], [-0.003, 1.805, 5.239], [-7.761, -0.902, 5.256], [-9.304, 1.786, 5.244], [-4.654, -0.89, 5.276], [-6.206, 1.796, 5.274], [-1.573, 4.479, 5.254], [-3.111, 1.791, 5.277], [-0.003, 1.815, 7.143], [-9.298, 1.776, 7.154], [-7.766, -0.91, 7.171], [-1.583, 4.478, 7.171], [-6.203, 1.8, 7.2], [-4.646, -0.877, 7.202], [-3.107, 1.79, 7.21], [-0.001, 0.001, 7.614], [-9.313, -0.014, 7.724], [-6.221, -0.006, 7.744], [-7.764, 2.684, 7.746], [-1.553, 2.688, 7.745], [-4.652, 2.714, 7.77], [-3.104, 0.013, 7.798], [-0.004, 5.376, 9.467], [-6.255, -0.012, 9.645], [-9.328, -0.036, 9.668], [-4.654, 2.761, 9.688], [-7.797, 2.669, 9.704], [-1.537, 2.687, 9.691], [-3.063, 0.039, 9.827], [-9.408, 1.783, 10.149], [-1.452, 4.484, 10.196], [-10.872, -0.981, 10.206], [-6.203, 1.799, 10.228], [-7.785, -0.919, 10.31], [-4.695, -0.817, 10.345], [-3.122, 1.891, 10.365], [-10.746, 2.656, 12.38], [-5.33, 1.087, 12.546], [-2.754, -0.046, 12.717], [-8.087, 1.432, 12.8], [-3.356, 2.654, 13.089], [-8.75, -1.203, 13.151], [-0.507, 2.712, 13.193], [-5.916, 3.88, 13.278], [-2.362, 1.286, 15.102], [-7.827, 2.686, 15.178], [-10.657, 2.785, 15.287], [-5.223, 1.385, 15.298], [-8.595, 0.024, 15.882], [-3.162, 3.992, 15.782], [-6.006, -1.203, 16.055], [-0.559, 2.851, 16.011], [-5.09, 2.657, 17.846], [-10.536, -1.293, 17.877], [-2.491, 1.533, 17.877], [-7.942, 2.876, 18.005], [-5.869, 0.071, 18.593], [-0.453, 4.18, 18.64], [-3.283, 4.182, 18.644], [-8.741, 0.239, 18.781], [-2.365, 3.031, 20.831], [-7.752, -1.291, 20.641], [-10.659, -0.957, 20.713], [-5.198, 2.911, 20.66]]}, "structure_relaxed_in_r2scan": {"lattice_angstrom": [[0.0, 5.38, 0.0], [-10.871, -2.69, 0.0], [-3.674, 0.697, 35.538]], "species": ["Sc", "Sc", "Ga", "Ga", "Ga", "Sc", "Sc", "Sc", "Sc", "Sc", "N", "N", "N", "N", "N", "N", "N", "Al", "Al", "Al", "Al", "Al", "Al", "Al", "N", "N", "N", "N", "N", "N", "N", "Al", "Al", "Al", "Al", "Al", "Al", "Al", "N", "N", "N", "N", "N", "N", "N", "Al", "Al", "Al", "Al", "Al", "Al", "Al", "N", "N", "N", "N", "N", "N", "N", "Al", "Al", "Al", "Al", "Al", "Al", "Al", "N", "N", "N", "N", "N", "N", "N", "Al", "Al", "Al", "Al", "Al", "Al", "Al", "N", "N", "N", "N", "N", "N", "N", "Al", "Al", "Al", "Al", "Al", "Al", "Al", "N", "N", "N", "N", "N", "N", "N", "Al", "Al", "Al", "Al", "Al", "Al", "Al", "N", "N", "N", "N", "N", "N", "N", "Al", "Al", "Al", "Al", "Al", "Al", "Al", "N", "N", "N", "N", "N", "N", "N", "Al", "Al", "Al", "Al", "Al", "Al", "Al", "Ga", "Ga", "Sc", "Sc", "Ga", "Ga", "Sc", "Sc", "Ga", "Ga", "Sc", "Sc", "Sc", "Sc", "Ga", "Ga", "Ga", "Ga", "Sc", "Sc", "Sc", "Sc", "Ga", "Ga", "Ga", "Ga", "Sc", "Sc"], "cartesian_positions_angstrom": [[-10.25, 2.42, -14.691], [-4.534, 0.815, -14.32], [-2.037, 4.857, -14.102], [-7.831, 1.23, -13.779], [-6.212, -0.258, -12.332], [-9.004, -1.67, -12.147], [-3.302, 3.693, -12.036], [-6.09, 2.447, -12.074], [-10.877, 0.846, -12.132], [-1.523, 0.86, -11.93], [-9.354, -0.042, -10.35], [0.016, 5.331, -10.353], [-1.576, 2.641, -10.368], [-7.72, 2.742, -10.298], [-3.057, -0.036, -10.286], [-4.687, 2.741, -10.277], [-6.222, 0.103, -10.182], [-9.259, 1.762, -9.74], [-7.752, -0.842, -9.678], [-4.68, -0.83, -9.668], [-3.164, 1.763, -9.688], [-10.857, -0.941, -9.682], [-1.536, 4.422, -9.663], [-6.226, 1.841, -9.529], [-9.308, 1.786, -7.809], [-7.772, -0.885, -7.761], [-3.11, 1.791, -7.782], [-4.658, -0.884, -7.756], [-10.877, -0.915, -7.787], [-1.542, 4.461, -7.772], [-6.212, 1.816, -7.682], [-9.324, 0.002, -7.189], [-10.859, 2.672, -7.193], [-3.098, -0.003, -7.185], [-1.553, 2.672, -7.18], [-7.785, 2.706, -7.163], [-6.216, 0.0, -7.159], [-4.644, 2.708, -7.155], [-9.323, 0.003, -5.284], [-6.213, -0.002, -5.264], [-7.775, 2.693, -5.267], [-3.099, 0.0, -5.281], [-4.65, 2.694, -5.263], [0.003, -0.003, -5.288], [-1.552, 2.684, -5.281], [0.001, 1.789, -4.682], [-7.77, -0.894, -4.677], [-9.321, 1.792, -4.676], [-4.655, -0.892, -4.676], [-6.212, 1.797, -4.682], [-1.55, 4.48, -4.684], [-3.102, 1.79, -4.675], [0.0, 1.793, -2.781], [-7.765, -0.897, -2.781], [-9.318, 1.793, -2.781], [-4.659, -0.897, -2.781], [-6.212, 1.793, -2.781], [-1.553, 4.483, -2.781], [-3.106, 1.793, -2.781], [-9.318, 0.0, -2.193], [-6.212, 0.0, -2.193], [-7.765, 2.69, -2.193], [-3.106, 0.0, -2.193], [-4.659, 2.69, -2.193], [0.0, 0.0, -2.193], [-1.553, 2.69, -2.193], [-9.318, 0.0, -0.294], [-6.212, 0.0, -0.294], [-7.765, 2.69, -0.294], [-3.106, 0.0, -0.294], [-4.659, 2.69, -0.294], [0.0, 0.0, -0.294], [-1.553, 2.69, -0.294], [0.0, 1.793, 0.294], [-7.765, -0.897, 0.294], [-9.318, 1.793, 0.294], [-4.659, -0.897, 0.294], [-6.212, 1.793, 0.294], [-1.553, 4.483, 0.294], [-3.106, 1.793, 0.294], [0.0, 1.793, 2.193], [-7.765, -0.897, 2.193], [-9.318, 1.793, 2.193], [-4.659, -0.897, 2.193], [-6.212, 1.793, 2.193], [-1.553, 4.483, 2.193], [-3.106, 1.793, 2.193], [-9.318, 0.0, 2.781], [-6.212, 0.0, 2.781], [-7.765, 2.69, 2.781], [-3.106, 0.0, 2.781], [-4.659, 2.69, 2.781], [0.0, 0.0, 2.781], [-1.553, 2.69, 2.781], [-9.313, -0.01, 4.667], [-6.209, -0.004, 4.686], [-7.758, 2.682, 4.674], [-3.112, -0.0, 4.674], [-4.658, 2.689, 4.689], [-0.002, -0.01, 4.685], [-1.561, 2.684, 4.674], [-0.002, 1.796, 5.252], [-7.762, -0.908, 5.27], [-9.306, 1.779, 5.258], [-4.654, -0.897, 5.289], [-6.208, 1.788, 5.287], [-1.572, 4.475, 5.265], [-3.109, 1.784, 5.286], [-0.002, 1.797, 7.138], [-9.303, 1.765, 7.148], [-7.765, -0.921, 7.166], [-1.583, 4.47, 7.159], [-6.208, 1.784, 7.193], [-4.646, -0.892, 7.194], [-3.107, 1.778, 7.194], [-0.004, -0.014, 7.656], [-9.315, -0.028, 7.759], [-6.218, -0.022, 7.78], [-7.769, 2.673, 7.776], [-1.552, 2.679, 7.762], [-4.653, 2.696, 7.79], [-3.103, 0.0, 7.832], [-0.011, 5.356, 9.496], [-6.237, -0.027, 9.668], [-9.335, -0.046, 9.675], [-4.656, 2.725, 9.678], [-7.791, 2.659, 9.7], [-1.541, 2.682, 9.668], [-3.077, 0.022, 9.811], [-9.403, 1.772, 10.196], [-1.47, 4.464, 10.254], [-10.891, -0.987, 10.235], [-6.201, 1.788, 10.263], [-7.785, -0.927, 10.35], [-4.68, -0.863, 10.395], [-3.115, 1.876, 10.372], [-10.753, 2.716, 12.392], [-5.341, 1.185, 12.584], [-2.76, 0.014, 12.753], [-8.079, 1.503, 12.881], [-3.374, 2.748, 13.042], [-8.752, -1.12, 13.182], [-0.517, 2.775, 13.214], [-5.917, 3.992, 13.319], [-2.383, 1.353, 15.113], [-7.833, 2.763, 15.209], [-10.679, 2.828, 15.303], [-5.243, 1.441, 15.323], [-8.612, 0.095, 15.908], [-3.181, 4.064, 15.79], [-6.028, -1.126, 16.1], [-0.584, 2.914, 16.03], [-5.077, 2.724, 17.856], [-10.52, -1.251, 17.866], [-2.483, 1.603, 17.926], [-7.934, 2.909, 18.036], [-5.851, 0.14, 18.615], [-0.422, 4.235, 18.62], [-3.255, 4.272, 18.628], [-8.723, 0.282, 18.801], [-2.32, 3.053, 20.773], [-7.75, -1.257, 20.682], [-10.656, -0.947, 20.676], [-5.16, 2.933, 20.665]]}}, {"contact_face": "(111)", "contact_strains_percent": [3.1, -4.0], "area_angstrom2": 58.5, "formula": "Al63Ga17N63Sc21", "electron_barrier_eV": 2.58, "hole_barrier_eV": 3.03, "interface_energy_J_per_m2": 1.57, "rough_electron_barrier_at_the_opposite_face_eV": 1.82, "k_mesh": [6, 4, 1], "largest_force_eV_per_angstrom": 0.099, "relaxation_settled": true, "thickest_mixed_layer_angstrom": 2.5, "contact_atoms": 38, "contact_atoms_over_3.6_angstrom_from_the_semiconductors": 21, "structure_from_the_learned_potential": {"lattice_angstrom": [[0.0, 5.38, 0.0], [-10.871, -2.69, 0.0], [-4.01, -2.557, 35.619]], "species": ["Sc", "Sc", "Ga", "Ga", "Ga", "Sc", "Sc", "Sc", "Sc", "Sc", "N", "N", "N", "N", "N", "N", "N", "Al", "Al", "Al", "Al", "Al", "Al", "Al", "N", "N", "N", "N", "N", "N", "N", "Al", "Al", "Al", "Al", "Al", "Al", "Al", "N", "N", "N", "N", "N", "N", "N", "Al", "Al", "Al", "Al", "Al", "Al", "Al", "N", "N", "N", "N", "N", "N", "N", "Al", "Al", "Al", "Al", "Al", "Al", "Al", "N", "N", "N", "N", "N", "N", "N", "Al", "Al", "Al", "Al", "Al", "Al", "Al", "N", "N", "N", "N", "N", "N", "N", "Al", "Al", "Al", "Al", "Al", "Al", "Al", "N", "N", "N", "N", "N", "N", "N", "Al", "Al", "Al", "Al", "Al", "Al", "Al", "N", "N", "N", "N", "N", "N", "N", "Al", "Al", "Al", "Al", "Al", "Al", "Al", "N", "N", "N", "N", "N", "N", "N", "Al", "Al", "Al", "Al", "Al", "Al", "Sc", "Ga", "Ga", "Sc", "Al", "Sc", "Sc", "Ga", "Ga", "Ga", "Ga", "Sc", "Sc", "Sc", "Sc", "Ga", "Ga", "Ga", "Ga", "Sc", "Sc", "Sc", "Sc", "Ga", "Ga", "Ga", "Ga", "Sc", "Sc"], "cartesian_positions_angstrom": [[-7.912, 2.849, -14.698], [-2.592, 4.355, -14.541], [-3.127, 1.707, -14.194], [-8.748, 0.116, -14.115], [-4.445, 0.211, -12.688], [-5.115, 2.994, -12.407], [-10.854, 0.848, -12.172], [-9.245, -1.843, -12.002], [-1.754, 0.966, -11.896], [-7.336, 0.777, -11.897], [-10.863, 2.618, -10.465], [-9.292, -0.09, -10.426], [-1.498, 2.64, -10.4], [-7.802, 2.631, -10.358], [-3.049, 0.105, -10.29], [-4.695, 2.781, -10.282], [-6.274, 0.058, -10.191], [-1.58, 4.43, -9.698], [-4.646, -0.795, -9.701], [-9.317, 1.706, -9.665], [-10.856, -0.953, -9.664], [-3.156, 1.883, -9.656], [-7.732, -0.968, -9.611], [-6.192, 1.855, -9.584], [-1.542, 4.469, -7.825], [-9.328, 1.759, -7.807], [-10.865, -0.926, -7.811], [-3.104, 1.826, -7.787], [-4.649, -0.864, -7.797], [-7.779, -0.922, -7.762], [-6.215, 1.82, -7.737], [-3.1, 0.017, -7.186], [-0.005, 5.356, -7.167], [-1.548, 2.687, -7.167], [-6.206, 0.005, -7.165], [-4.653, 2.728, -7.153], [-9.324, -0.025, -7.15], [-7.78, 2.674, -7.134], [-9.322, -0.005, -5.282], [-6.214, -0.002, -5.285], [-7.776, 2.683, -5.269], [-3.098, 0.004, -5.298], [-4.656, 2.698, -5.277], [-0.001, -0.005, -5.294], [-1.546, 2.689, -5.292], [-0.002, 1.788, -4.664], [-7.764, -0.898, -4.664], [-9.324, 1.787, -4.659], [-4.655, -0.89, -4.669], [-6.21, 1.793, -4.668], [-1.555, 4.482, -4.669], [-3.104, 1.795, -4.671], [0.0, 1.793, -2.781], [-7.765, -0.897, -2.781], [-9.318, 1.793, -2.781], [-4.659, -0.897, -2.781], [-6.212, 1.793, -2.781], [-1.553, 4.483, -2.781], [-3.106, 1.793, -2.781], [-9.318, 0.0, -2.193], [-6.212, 0.0, -2.193], [-7.765, 2.69, -2.193], [-3.106, 0.0, -2.193], [-4.659, 2.69, -2.193], [0.0, 0.0, -2.193], [-1.553, 2.69, -2.193], [-9.318, 0.0, -0.294], [-6.212, 0.0, -0.294], [-7.765, 2.69, -0.294], [-3.106, 0.0, -0.294], [-4.659, 2.69, -0.294], [0.0, 0.0, -0.294], [-1.553, 2.69, -0.294], [0.0, 1.793, 0.294], [-7.765, -0.897, 0.294], [-9.318, 1.793, 0.294], [-4.659, -0.897, 0.294], [-6.212, 1.793, 0.294], [-1.553, 4.483, 0.294], [-3.106, 1.793, 0.294], [0.0, 1.793, 2.193], [-7.765, -0.897, 2.193], [-9.318, 1.793, 2.193], [-4.659, -0.897, 2.193], [-6.212, 1.793, 2.193], [-1.553, 4.483, 2.193], [-3.106, 1.793, 2.193], [-9.318, 0.0, 2.781], [-6.212, 0.0, 2.781], [-7.765, 2.69, 2.781], [-3.106, 0.0, 2.781], [-4.659, 2.69, 2.781], [0.0, 0.0, 2.781], [-1.553, 2.69, 2.781], [-9.321, -0.005, 4.684], [-6.213, 0.0, 4.693], [-7.765, 2.688, 4.682], [-3.102, 0.005, 4.689], [-4.653, 2.689, 4.691], [-0.005, 0.001, 4.7], [-1.553, 2.693, 4.69], [-0.004, 1.8, 5.267], [-7.77, -0.901, 5.258], [-9.316, 1.787, 5.252], [-4.652, -0.895, 5.256], [-6.211, 1.799, 5.259], [-1.56, 4.481, 5.271], [-3.099, 1.795, 5.27], [-9.316, 1.778, 7.158], [-4.644, -0.889, 7.162], [-7.774, -0.906, 7.169], [-6.21, 1.807, 7.173], [-0.007, 1.805, 7.192], [-3.087, 1.798, 7.194], [-1.569, 4.479, 7.201], [-6.209, 0.001, 7.696], [-10.866, 2.685, 7.702], [-4.647, 2.698, 7.739], [-9.314, -0.004, 7.745], [-7.78, 2.678, 7.748], [-3.114, 0.014, 7.759], [-1.549, 2.696, 7.786], [-6.202, -0.066, 9.568], [-0.004, 5.365, 9.585], [-4.561, 2.732, 9.631], [-7.885, 2.68, 9.663], [-9.305, -0.012, 9.697], [-3.122, 0.047, 9.727], [-1.515, 2.716, 9.795], [-7.728, -0.925, 10.195], [-4.668, -0.901, 10.222], [-1.551, 4.555, 10.25], [-10.824, -0.958, 10.266], [-9.393, 1.771, 10.276], [-3.1, 1.836, 10.341], [-6.205, 1.786, 10.465], [-0.58, 0.296, 12.47], [-6.226, -0.92, 12.499], [-1.222, 2.907, 12.723], [-4.165, 2.86, 12.948], [-3.36, 0.163, 13.078], [-8.868, -1.192, 13.195], [-9.502, 1.515, 13.186], [-6.794, 1.613, 13.246], [-10.663, 0.243, 15.099], [-5.194, 1.644, 15.19], [-0.444, 0.231, 15.276], [-5.896, -1.082, 15.308], [-2.698, 2.922, 15.707], [-8.106, 1.628, 15.832], [-8.711, -1.067, 16.013], [-3.271, 0.205, 15.932], [-9.976, 3.028, 17.787], [-4.508, 4.422, 17.827], [-5.123, 1.715, 17.981], [-10.551, 0.345, 17.906], [-1.92, 0.356, 18.548], [-7.34, -0.963, 18.523], [-7.961, 1.743, 18.64], [-2.581, 3.022, 18.63], [-9.149, 0.414, 20.399], [-3.743, 1.814, 20.71], [-4.388, 4.465, 20.678], [-9.912, 3.114, 20.619]]}, "structure_relaxed_in_r2scan": {"lattice_angstrom": [[0.0, 5.38, 0.0], [-10.871, -2.69, 0.0], [-4.068, -2.652, 35.619]], "species": ["Sc", "Sc", "Ga", "Ga", "Ga", "Sc", "Sc", "Sc", "Sc", "Sc", "N", "N", "N", "N", "N", "N", "N", "Al", "Al", "Al", "Al", "Al", "Al", "Al", "N", "N", "N", "N", "N", "N", "N", "Al", "Al", "Al", "Al", "Al", "Al", "Al", "N", "N", "N", "N", "N", "N", "N", "Al", "Al", "Al", "Al", "Al", "Al", "Al", "N", "N", "N", "N", "N", "N", "N", "Al", "Al", "Al", "Al", "Al", "Al", "Al", "N", "N", "N", "N", "N", "N", "N", "Al", "Al", "Al", "Al", "Al", "Al", "Al", "N", "N", "N", "N", "N", "N", "N", "Al", "Al", "Al", "Al", "Al", "Al", "Al", "N", "N", "N", "N", "N", "N", "N", "Al", "Al", "Al", "Al", "Al", "Al", "Al", "N", "N", "N", "N", "N", "N", "N", "Al", "Al", "Al", "Al", "Al", "Al", "Al", "N", "N", "N", "N", "N", "N", "N", "Al", "Al", "Al", "Al", "Al", "Al", "Sc", "Ga", "Ga", "Sc", "Al", "Sc", "Sc", "Ga", "Ga", "Ga", "Ga", "Sc", "Sc", "Sc", "Sc", "Ga", "Ga", "Ga", "Ga", "Sc", "Sc", "Sc", "Sc", "Ga", "Ga", "Ga", "Ga", "Sc", "Sc"], "cartesian_positions_angstrom": [[-7.88, 2.864, -14.663], [-2.553, 4.387, -14.547], [-3.141, 1.734, -14.185], [-8.751, 0.13, -14.105], [-4.434, 0.148, -12.761], [-5.042, 2.962, -12.375], [-10.836, 0.798, -12.142], [-9.366, -1.872, -12.075], [-1.797, 0.96, -11.884], [-7.363, 0.807, -11.886], [-10.87, 2.618, -10.413], [-9.3, -0.074, -10.39], [-1.515, 2.648, -10.328], [-7.795, 2.629, -10.299], [-3.029, 0.104, -10.176], [-4.689, 2.774, -10.241], [-6.283, 0.058, -10.159], [-1.571, 4.434, -9.667], [-4.643, -0.788, -9.717], [-9.317, 1.717, -9.67], [-10.863, -0.954, -9.677], [-3.148, 1.882, -9.622], [-7.751, -0.967, -9.627], [-6.193, 1.853, -9.579], [-1.534, 4.468, -7.773], [-9.329, 1.759, -7.78], [-10.866, -0.927, -7.787], [-3.105, 1.834, -7.734], [-4.655, -0.865, -7.769], [-7.782, -0.92, -7.744], [-6.214, 1.822, -7.708], [-3.101, 0.017, -7.199], [0.001, 5.358, -7.167], [-1.543, 2.686, -7.163], [-6.211, 0.005, -7.182], [-4.655, 2.733, -7.153], [-9.324, -0.025, -7.16], [-7.782, 2.675, -7.147], [-9.323, -0.003, -5.27], [-6.215, -0.003, -5.274], [-7.776, 2.685, -5.258], [-3.101, 0.003, -5.282], [-4.659, 2.7, -5.258], [0.002, -0.004, -5.274], [-1.541, 2.689, -5.268], [0.0, 1.788, -4.673], [-7.764, -0.897, -4.678], [-9.322, 1.788, -4.671], [-4.656, -0.888, -4.681], [-6.211, 1.792, -4.682], [-1.556, 4.484, -4.681], [-3.105, 1.795, -4.685], [0.0, 1.793, -2.781], [-7.765, -0.897, -2.781], [-9.318, 1.793, -2.781], [-4.659, -0.897, -2.781], [-6.212, 1.793, -2.781], [-1.553, 4.483, -2.781], [-3.106, 1.793, -2.781], [-9.318, 0.0, -2.193], [-6.212, 0.0, -2.193], [-7.765, 2.69, -2.193], [-3.106, 0.0, -2.193], [-4.659, 2.69, -2.193], [0.0, 0.0, -2.193], [-1.553, 2.69, -2.193], [-9.318, 0.0, -0.294], [-6.212, 0.0, -0.294], [-7.765, 2.69, -0.294], [-3.106, 0.0, -0.294], [-4.659, 2.69, -0.294], [0.0, 0.0, -0.294], [-1.553, 2.69, -0.294], [0.0, 1.793, 0.294], [-7.765, -0.897, 0.294], [-9.318, 1.793, 0.294], [-4.659, -0.897, 0.294], [-6.212, 1.793, 0.294], [-1.553, 4.483, 0.294], [-3.106, 1.793, 0.294], [0.0, 1.793, 2.193], [-7.765, -0.897, 2.193], [-9.318, 1.793, 2.193], [-4.659, -0.897, 2.193], [-6.212, 1.793, 2.193], [-1.553, 4.483, 2.193], [-3.106, 1.793, 2.193], [-9.318, 0.0, 2.781], [-6.212, 0.0, 2.781], [-7.765, 2.69, 2.781], [-3.106, 0.0, 2.781], [-4.659, 2.69, 2.781], [0.0, 0.0, 2.781], [-1.553, 2.69, 2.781], [-9.322, -0.004, 4.676], [-6.212, -0.002, 4.679], [-7.766, 2.687, 4.672], [-3.1, 0.004, 4.677], [-4.651, 2.688, 4.676], [-0.003, 0.002, 4.688], [-1.551, 2.693, 4.678], [-0.004, 1.799, 5.284], [-7.77, -0.902, 5.268], [-9.316, 1.787, 5.269], [-4.651, -0.896, 5.265], [-6.21, 1.799, 5.266], [-1.556, 4.479, 5.285], [-3.096, 1.796, 5.28], [-9.313, 1.776, 7.164], [-4.646, -0.891, 7.152], [-7.772, -0.908, 7.162], [-6.208, 1.808, 7.157], [-0.005, 1.802, 7.194], [-3.087, 1.799, 7.182], [-1.564, 4.477, 7.194], [-6.207, 0.005, 7.713], [-10.864, 2.682, 7.735], [-4.648, 2.696, 7.761], [-9.309, -0.009, 7.776], [-7.77, 2.677, 7.773], [-3.114, 0.014, 7.773], [-1.552, 2.695, 7.818], [-6.202, -0.052, 9.565], [-0.001, 5.362, 9.606], [-4.56, 2.728, 9.632], [-7.867, 2.676, 9.667], [-9.298, -0.02, 9.703], [-3.119, 0.039, 9.689], [-1.517, 2.713, 9.789], [-7.711, -0.927, 10.222], [-4.668, -0.898, 10.235], [-1.566, 4.556, 10.277], [-10.827, -0.956, 10.302], [-9.379, 1.764, 10.302], [-3.101, 1.816, 10.381], [-6.186, 1.792, 10.52], [-0.646, 0.323, 12.509], [-6.214, -0.935, 12.49], [-1.312, 2.895, 12.75], [-4.193, 2.862, 13.037], [-3.4, 0.149, 13.147], [-8.872, -1.168, 13.243], [-9.551, 1.542, 13.138], [-6.806, 1.548, 13.305], [-10.688, 0.28, 15.096], [-5.234, 1.697, 15.273], [-0.495, 0.263, 15.307], [-5.943, -1.022, 15.363], [-2.739, 2.99, 15.747], [-8.154, 1.647, 15.836], [-8.75, -1.044, 16.027], [-3.306, 0.273, 16.006], [-9.987, 3.041, 17.783], [-4.528, 4.419, 17.87], [-5.151, 1.717, 18.041], [-10.599, 0.362, 17.944], [-1.91, 0.356, 18.568], [-7.35, -0.982, 18.546], [-8.007, 1.721, 18.635], [-2.599, 3.025, 18.68], [-9.178, 0.427, 20.441], [-3.8, 1.749, 20.727], [-4.454, 4.395, 20.724], [-10.004, 3.105, 20.585]]}}, {"contact_face": "(001)", "contact_strains_percent": [3.8, -2.2], "area_angstrom2": 41.8, "formula": "Al43Ga15N45Sc17", "electron_barrier_eV": 2.85, "hole_barrier_eV": 2.76, "interface_energy_J_per_m2": 1.04, "rough_electron_barrier_at_the_opposite_face_eV": 1.72, "k_mesh": [6, 4, 1], "largest_force_eV_per_angstrom": 0.083, "relaxation_settled": true, "thickest_mixed_layer_angstrom": 0.0, "contact_atoms": 32, "contact_atoms_over_3.6_angstrom_from_the_semiconductors": 22, "structure_from_the_learned_potential": {"lattice_angstrom": [[0.0, 5.38, 0.0], [-7.765, -2.69, 0.0], [0.753, 0.76, 37.407]], "species": ["Sc", "Sc", "Ga", "Ga", "Ga", "Sc", "Sc", "Sc", "N", "N", "N", "N", "N", "Al", "Al", "Al", "Al", "Al", "N", "N", "N", "N", "N", "Al", "Al", "Al", "Al", "Al", "N", "N", "N", "N", "N", "Al", "Al", "Al", "Al", "Al", "N", "N", "N", "N", "N", "Al", "Al", "Al", "Al", "Al", "N", "N", "N", "N", "N", "Al", "Al", "Al", "Al", "Al", "N", "N", "N", "N", "N", "Al", "Al", "Al", "Al", "Al", "N", "N", "N", "N", "N", "Al", "Al", "Al", "Al", "Al", "N", "N", "N", "N", "N", "Al", "Al", "Al", "Al", "Al", "N", "N", "N", "N", "N", "Al", "Al", "Al", "Sc", "Sc", "Ga", "Ga", "Ga", "Ga", "Sc", "Sc", "Ga", "Ga", "Sc", "Sc", "Ga", "Ga", "Sc", "Sc", "Ga", "Ga", "Sc", "Sc", "Ga", "Ga", "Sc", "Sc"], "cartesian_positions_angstrom": [[-3.382, 2.125, -14.387], [-7.258, 0.739, -14.283], [-0.504, 0.667, -14.21], [-4.567, -0.622, -13.987], [-1.489, 2.294, -12.4], [-2.214, -0.514, -12.425], [-6.485, -1.752, -12.054], [-4.72, 0.989, -11.745], [-3.133, 0.01, -10.392], [-6.145, -0.054, -10.376], [-4.731, 2.607, -10.334], [-7.749, -2.631, -10.334], [-1.539, 2.74, -10.29], [-3.063, 1.822, -9.677], [-0.007, 1.835, -9.664], [-1.52, 4.528, -9.667], [-4.625, -0.987, -9.659], [-6.297, 1.762, -9.618], [-3.104, 1.794, -7.804], [-1.554, 4.499, -7.798], [-4.65, -0.914, -7.795], [-7.76, -0.885, -7.788], [-6.227, 1.776, -7.768], [-3.107, 0.002, -7.167], [-1.552, 2.7, -7.169], [-4.66, 2.676, -7.163], [-0.006, 0.01, -7.156], [-6.205, -0.014, -7.153], [-6.208, -0.006, -5.28], [-3.107, 0.001, -5.289], [-4.659, 2.686, -5.287], [-0.002, 0.002, -5.282], [-1.554, 2.692, -5.29], [-0.001, 1.794, -4.666], [-4.657, -0.9, -4.666], [-6.213, 1.791, -4.668], [-1.555, 4.484, -4.668], [-3.105, 1.793, -4.668], [0.0, 1.793, -2.781], [-4.659, -0.897, -2.781], [-6.212, 1.793, -2.781], [-1.553, 4.483, -2.781], [-3.106, 1.793, -2.781], [-6.212, 0.0, -2.193], [-3.106, 0.0, -2.193], [-4.659, 2.69, -2.193], [0.0, 0.0, -2.193], [-1.553, 2.69, -2.193], [-6.212, 0.0, -0.294], [-3.106, 0.0, -0.294], [-4.659, 2.69, -0.294], [0.0, 0.0, -0.294], [-1.553, 2.69, -0.294], [0.0, 1.793, 0.294], [-4.659, -0.897, 0.294], [-6.212, 1.793, 0.294], [-1.553, 4.483, 0.294], [-3.106, 1.793, 0.294], [0.0, 1.793, 2.193], [-4.659, -0.897, 2.193], [-6.212, 1.793, 2.193], [-1.553, 4.483, 2.193], [-3.106, 1.793, 2.193], [-6.212, 0.0, 2.781], [-3.106, 0.0, 2.781], [-4.659, 2.69, 2.781], [0.0, 0.0, 2.781], [-1.553, 2.69, 2.781], [-6.209, 0.002, 4.685], [-3.108, -0.0, 4.686], [-4.662, 2.691, 4.691], [0.002, -0.002, 4.69], [-1.551, 2.689, 4.686], [0.006, 1.794, 5.26], [-4.662, -0.895, 5.268], [-6.212, 1.789, 5.276], [-1.554, 4.484, 5.259], [-3.107, 1.795, 5.258], [-3.106, 1.798, 7.165], [-4.66, -0.892, 7.184], [-6.214, 1.786, 7.196], [-1.559, 4.485, 7.169], [-7.754, -0.896, 7.166], [-4.656, 2.697, 7.746], [-1.542, 2.684, 7.723], [-0.009, 5.389, 7.738], [-3.11, 0.011, 7.738], [-6.212, -0.016, 7.792], [-4.662, 2.647, 9.657], [-1.587, 2.709, 9.622], [-6.206, 0.008, 9.705], [-7.796, 2.647, 9.645], [-3.034, 0.066, 9.659], [-3.104, 1.829, 10.224], [-6.231, 1.798, 10.171], [-1.567, 4.46, 10.166], [-0.031, 1.788, 10.625], [-4.577, -0.884, 10.59], [-6.6, 1.807, 12.743], [-2.709, 3.171, 12.656], [-4.214, 1.287, 13.31], [-8.129, 0.012, 13.502], [-9.267, -2.578, 13.647], [-5.442, -1.259, 13.833], [-3.653, 0.04, 15.536], [-7.605, -1.325, 15.606], [-2.552, 2.764, 15.55], [-6.477, 1.417, 15.579], [-4.316, 1.596, 17.444], [-8.226, 0.242, 17.494], [-5.438, -1.164, 17.424], [-1.575, 0.171, 17.467], [-3.698, 0.022, 19.362], [-7.572, -1.327, 19.385], [-2.576, 2.762, 19.4], [-6.441, 1.43, 19.368], [-4.343, 1.544, 21.295], [-8.195, 0.24, 21.272], [-5.415, -1.134, 21.3], [-1.606, 0.202, 21.337]]}, "structure_relaxed_in_r2scan": {"lattice_angstrom": [[0.0, 5.38, 0.0], [-7.765, -2.69, 0.0], [0.758, 0.731, 37.336]], "species": ["Sc", "Sc", "Ga", "Ga", "Ga", "Sc", "Sc", "Sc", "N", "N", "N", "N", "N", "Al", "Al", "Al", "Al", "Al", "N", "N", "N", "N", "N", "Al", "Al", "Al", "Al", "Al", "N", "N", "N", "N", "N", "Al", "Al", "Al", "Al", "Al", "N", "N", "N", "N", "N", "Al", "Al", "Al", "Al", "Al", "N", "N", "N", "N", "N", "Al", "Al", "Al", "Al", "Al", "N", "N", "N", "N", "N", "Al", "Al", "Al", "Al", "Al", "N", "N", "N", "N", "N", "Al", "Al", "Al", "Al", "Al", "N", "N", "N", "N", "N", "Al", "Al", "Al", "Al", "Al", "N", "N", "N", "N", "N", "Al", "Al", "Al", "Sc", "Sc", "Ga", "Ga", "Ga", "Ga", "Sc", "Sc", "Ga", "Ga", "Sc", "Sc", "Ga", "Ga", "Sc", "Sc", "Ga", "Ga", "Sc", "Sc", "Ga", "Ga", "Sc", "Sc"], "cartesian_positions_angstrom": [[-3.417, 2.18, -14.385], [-7.267, 0.806, -14.254], [-0.585, 0.724, -14.196], [-4.615, -0.589, -13.976], [-1.508, 2.345, -12.38], [-2.275, -0.473, -12.425], [-6.563, -1.753, -12.081], [-4.782, 1.033, -11.775], [-3.128, 0.005, -10.353], [-6.15, -0.036, -10.325], [-4.732, 2.613, -10.278], [-7.747, -2.626, -10.285], [-1.54, 2.738, -10.229], [-3.072, 1.814, -9.684], [-0.002, 1.841, -9.652], [-1.522, 4.53, -9.664], [-4.63, -0.975, -9.67], [-6.294, 1.77, -9.606], [-3.105, 1.792, -7.778], [-1.554, 4.503, -7.769], [-4.65, -0.912, -7.772], [-7.758, -0.884, -7.753], [-6.229, 1.778, -7.734], [-3.109, 0.003, -7.172], [-1.554, 2.702, -7.179], [-4.659, 2.677, -7.173], [-0.007, 0.012, -7.157], [-6.203, -0.014, -7.156], [-6.207, -0.005, -5.264], [-3.108, 0.002, -5.274], [-4.659, 2.687, -5.275], [-0.003, 0.003, -5.264], [-1.556, 2.693, -5.277], [-0.002, 1.796, -4.677], [-4.656, -0.9, -4.676], [-6.212, 1.792, -4.678], [-1.556, 4.484, -4.678], [-3.106, 1.794, -4.679], [0.0, 1.793, -2.781], [-4.659, -0.897, -2.781], [-6.212, 1.793, -2.781], [-1.553, 4.483, -2.781], [-3.106, 1.793, -2.781], [-6.212, 0.0, -2.193], [-3.106, 0.0, -2.193], [-4.659, 2.69, -2.193], [0.0, 0.0, -2.193], [-1.553, 2.69, -2.193], [-6.212, 0.0, -0.294], [-3.106, 0.0, -0.294], [-4.659, 2.69, -0.294], [0.0, 0.0, -0.294], [-1.553, 2.69, -0.294], [0.0, 1.793, 0.294], [-4.659, -0.897, 0.294], [-6.212, 1.793, 0.294], [-1.553, 4.483, 0.294], [-3.106, 1.793, 0.294], [0.0, 1.793, 2.193], [-4.659, -0.897, 2.193], [-6.212, 1.793, 2.193], [-1.553, 4.483, 2.193], [-3.106, 1.793, 2.193], [-6.212, 0.0, 2.781], [-3.106, 0.0, 2.781], [-4.659, 2.69, 2.781], [0.0, 0.0, 2.781], [-1.553, 2.69, 2.781], [-6.208, 0.0, 4.676], [-3.106, -0.001, 4.675], [-4.661, 2.691, 4.68], [0.003, -0.003, 4.677], [-1.55, 2.688, 4.676], [0.008, 1.792, 5.27], [-4.658, -0.896, 5.28], [-6.211, 1.789, 5.282], [-1.553, 4.484, 5.268], [-3.107, 1.793, 5.268], [-3.104, 1.796, 7.159], [-4.654, -0.895, 7.181], [-6.213, 1.783, 7.184], [-1.556, 4.485, 7.161], [-7.75, -0.9, 7.161], [-4.656, 2.691, 7.767], [-1.538, 2.684, 7.737], [-0.007, 5.383, 7.76], [-3.103, 0.01, 7.761], [-6.208, -0.016, 7.808], [-4.662, 2.642, 9.657], [-1.581, 2.707, 9.612], [-6.197, 0.006, 9.705], [-7.792, 2.634, 9.648], [-3.023, 0.068, 9.664], [-3.098, 1.84, 10.245], [-6.226, 1.794, 10.21], [-1.563, 4.447, 10.213], [-0.029, 1.78, 10.622], [-4.562, -0.883, 10.602], [-6.668, 1.864, 12.74], [-2.746, 3.146, 12.632], [-4.288, 1.294, 13.289], [-8.162, 0.026, 13.453], [-9.344, -2.564, 13.624], [-5.462, -1.266, 13.84], [-3.722, 0.076, 15.521], [-7.665, -1.296, 15.567], [-2.591, 2.804, 15.542], [-6.532, 1.457, 15.568], [-4.347, 1.639, 17.433], [-8.25, 0.279, 17.479], [-5.495, -1.154, 17.392], [-1.616, 0.189, 17.434], [-3.759, 0.037, 19.328], [-7.633, -1.301, 19.367], [-2.615, 2.806, 19.374], [-6.475, 1.473, 19.346], [-4.37, 1.58, 21.245], [-8.216, 0.291, 21.238], [-5.452, -1.108, 21.297], [-1.667, 0.226, 21.299]]}}, {"contact_face": "(001)", "contact_strains_percent": [5.8, 2.3], "area_angstrom2": 66.8, "formula": "Al72Ga18N72Sc21", "electron_barrier_eV": 2.43, "hole_barrier_eV": 3.18, "interface_energy_J_per_m2": 1.74, "rough_electron_barrier_at_the_opposite_face_eV": 1.83, "k_mesh": [4, 4, 1], "largest_force_eV_per_angstrom": 0.116, "relaxation_settled": true, "thickest_mixed_layer_angstrom": 0.0, "contact_atoms": 39, "contact_atoms_over_3.6_angstrom_from_the_semiconductors": 24, "structure_from_the_learned_potential": {"lattice_angstrom": [[-1.553, 8.069, 0.0], [-7.765, -2.69, 0.0], [-2.29, -3.475, 34.973]], "species": ["Sc", "Sc", "Sc", "Ga", "Ga", "Ga", "Ga", "Sc", "Sc", "Sc", "Sc", "Sc", "N", "N", "N", "N", "N", "N", "N", "N", "Al", "Al", "Al", "Al", "Al", "Al", "Al", "Al", "N", "N", "N", "N", "N", "N", "N", "N", "Al", "Al", "Al", "Al", "Al", "Al", "Al", "Al", "N", "N", "N", "N", "N", "N", "N", "N", "Al", "Al", "Al", "Al", "Al", "Al", "Al", "Al", "N", "N", "N", "N", "N", "N", "N", "N", "Al", "Al", "Al", "Al", "Al", "Al", "Al", "Al", "N", "N", "N", "N", "N", "N", "N", "N", "Al", "Al", "Al", "Al", "Al", "Al", "Al", "Al", "N", "N", "N", "N", "N", "N", "N", "N", "Al", "Al", "Al", "Al", "Al", "Al", "Al", "Al", "N", "N", "N", "N", "N", "N", "N", "N", "Al", "Al", "Al", "Al", "Al", "Al", "Al", "Al", "N", "N", "N", "N", "N", "N", "N", "N", "Al", "Al", "Al", "Al", "Al", "Al", "Al", "Al", "N", "N", "N", "N", "N", "N", "N", "N", "Al", "Al", "Al", "Al", "Al", "Al", "Al", "Al", "Ga", "Ga", "Sc", "Ga", "Ga", "Ga", "Sc", "Sc", "Sc", "Ga", "Ga", "Ga", "Sc", "Sc", "Sc", "Ga", "Ga", "Ga", "Sc", "Sc", "Sc", "Ga", "Ga", "Ga", "Sc", "Sc", "Sc"], "cartesian_positions_angstrom": [[-5.121, 4.744, -14.499], [-7.172, 1.186, -14.247], [-1.49, 0.259, -14.246], [-2.734, 3.408, -14.023], [-4.605, -0.504, -13.974], [-8.076, 4.228, -13.985], [-1.151, 2.467, -12.352], [-3.985, 1.482, -12.281], [-1.708, 5.431, -12.258], [-6.461, -1.646, -11.999], [-4.674, 6.424, -11.846], [-6.342, 3.536, -11.848], [-6.178, 5.358, -10.439], [-4.72, 2.642, -10.419], [-3.095, 5.455, -10.413], [-7.777, 2.728, -10.368], [-3.144, -0.013, -10.363], [-7.684, -2.628, -10.295], [-6.23, -0.106, -10.295], [-1.592, 2.708, -10.253], [-4.583, 4.439, -9.704], [-6.255, 1.678, -9.704], [-3.029, 7.265, -9.698], [-1.553, 4.484, -9.648], [-3.112, 1.786, -9.65], [-4.687, -0.886, -9.619], [-7.789, 4.499, -9.618], [-7.808, -0.875, -9.616], [-4.645, 4.474, -7.837], [-6.221, 1.777, -7.82], [-3.097, 7.187, -7.816], [-1.558, 4.496, -7.789], [-3.122, 1.79, -7.79], [-4.65, -0.914, -7.768], [-7.747, 4.482, -7.768], [-7.782, -0.889, -7.744], [-4.675, 2.681, -7.177], [-3.107, 5.395, -7.176], [-7.758, 2.683, -7.163], [-3.099, -0.004, -7.162], [-6.194, 5.368, -7.157], [-6.216, -0.007, -7.154], [-7.761, -2.684, -7.153], [-1.568, 2.696, -7.151], [-6.209, -0.001, -5.28], [-7.764, 2.685, -5.287], [-3.103, -0.0, -5.287], [-4.665, 2.69, -5.298], [-6.204, 5.374, -5.284], [0.001, -0.004, -5.279], [-1.561, 2.693, -5.278], [-3.11, 5.382, -5.297], [-7.767, -0.896, -4.668], [-1.556, 4.485, -4.668], [-4.656, -0.898, -4.668], [-6.213, 1.791, -4.665], [-7.762, 4.48, -4.667], [-3.106, 7.173, -4.665], [-3.111, 1.793, -4.668], [-4.656, 4.48, -4.666], [-7.765, -0.897, -2.781], [-1.553, 4.483, -2.781], [-4.659, -0.897, -2.781], [-6.212, 1.793, -2.781], [-7.765, 4.483, -2.781], [-3.106, 7.173, -2.781], [-3.106, 1.793, -2.781], [-4.659, 4.483, -2.781], [-6.212, 0.0, -2.193], [-7.765, 2.69, -2.193], [-3.106, 0.0, -2.193], [-4.659, 2.69, -2.193], [-6.212, 5.38, -2.193], [0.0, 0.0, -2.193], [-1.553, 2.69, -2.193], [-3.106, 5.38, -2.193], [-6.212, 0.0, -0.294], [-7.765, 2.69, -0.294], [-3.106, 0.0, -0.294], [-4.659, 2.69, -0.294], [-6.212, 5.38, -0.294], [0.0, 0.0, -0.294], [-1.553, 2.69, -0.294], [-3.106, 5.38, -0.294], [-7.765, -0.897, 0.294], [-1.553, 4.483, 0.294], [-4.659, -0.897, 0.294], [-6.212, 1.793, 0.294], [-7.765, 4.483, 0.294], [-3.106, 7.173, 0.294], [-3.106, 1.793, 0.294], [-4.659, 4.483, 0.294], [-7.765, -0.897, 2.193], [-1.553, 4.483, 2.193], [-4.659, -0.897, 2.193], [-6.212, 1.793, 2.193], [-7.765, 4.483, 2.193], [-3.106, 7.173, 2.193], [-3.106, 1.793, 2.193], [-4.659, 4.483, 2.193], [-6.212, 0.0, 2.781], [-7.765, 2.69, 2.781], [-3.106, 0.0, 2.781], [-4.659, 2.69, 2.781], [-6.212, 5.38, 2.781], [0.0, 0.0, 2.781], [-1.553, 2.69, 2.781], [-3.106, 5.38, 2.781], [-6.212, -0.006, 4.693], [-7.764, 2.695, 4.688], [-3.11, -0.004, 4.687], [-4.66, 2.686, 4.694], [-6.22, 5.384, 4.681], [0.005, 0.003, 4.693], [-1.549, 2.688, 4.686], [-3.103, 5.383, 4.694], [-7.765, -0.896, 5.276], [-1.544, 4.48, 5.255], [-4.66, -0.901, 5.274], [-6.22, 1.785, 5.258], [-7.762, 4.487, 5.274], [-3.103, 7.185, 5.258], [-3.098, 1.788, 5.254], [-4.671, 4.49, 5.24], [-4.68, 4.496, 7.14], [-3.095, 1.783, 7.167], [-3.099, 7.194, 7.17], [-1.538, 4.482, 7.168], [-6.226, 1.778, 7.17], [-7.773, -0.89, 7.204], [-4.656, -0.906, 7.203], [-7.755, 4.488, 7.204], [-4.662, 2.694, 7.652], [-3.111, 5.383, 7.654], [-7.755, -2.683, 7.766], [-1.567, 2.699, 7.758], [-6.21, -0.01, 7.765], [-7.759, 2.694, 7.754], [-3.105, -0.004, 7.755], [-6.207, 5.378, 7.795], [-4.664, 2.696, 9.517], [-3.118, 5.382, 9.52], [-7.746, -2.676, 9.694], [-6.213, -0.023, 9.695], [-1.604, 2.722, 9.723], [-7.748, 2.701, 9.705], [-3.107, -0.018, 9.705], [-6.182, 5.363, 9.794], [-6.166, 1.795, 10.193], [-3.085, 7.134, 10.199], [-4.578, 4.434, 10.194], [-1.586, 4.559, 10.224], [-3.184, 1.785, 10.227], [-7.803, -0.874, 10.281], [-7.764, 4.48, 10.385], [-4.654, -0.895, 10.385], [-2.66, 5.815, 12.449], [-4.812, 2.115, 12.443], [-2.403, 3.186, 12.745], [-7.695, -0.92, 12.938], [-8.408, 4.711, 13.065], [-5.163, -0.428, 13.066], [-7.521, 1.966, 13.053], [-2.336, 0.17, 13.075], [-5.432, 4.943, 13.334], [-1.292, 2.497, 15.115], [-7.126, 3.624, 15.21], [-3.59, -1.002, 15.218], [-6.535, -1.586, 15.399], [-4.527, 1.932, 15.222], [-2.396, 5.632, 15.221], [-2.931, 3.472, 16.972], [-8.638, 4.374, 17.116], [-4.989, -0.095, 17.175], [-5.51, 5.002, 17.103], [-1.924, 0.483, 17.058], [-7.608, 1.392, 17.004], [-1.394, 2.567, 18.89], [-7.059, 3.491, 18.916], [-3.436, -0.994, 19.009], [-6.478, -1.704, 19.076], [-4.341, 1.994, 19.022], [-2.333, 5.496, 18.954]]}, "structure_relaxed_in_r2scan": {"lattice_angstrom": [[-1.553, 8.069, 0.0], [-7.765, -2.69, 0.0], [-2.245, -3.497, 34.893]], "species": ["Sc", "Sc", "Sc", "Ga", "Ga", "Ga", "Ga", "Sc", "Sc", "Sc", "Sc", "Sc", "N", "N", "N", "N", "N", "N", "N", "N", "Al", "Al", "Al", "Al", "Al", "Al", "Al", "Al", "N", "N", "N", "N", "N", "N", "N", "N", "Al", "Al", "Al", "Al", "Al", "Al", "Al", "Al", "N", "N", "N", "N", "N", "N", "N", "N", "Al", "Al", "Al", "Al", "Al", "Al", "Al", "Al", "N", "N", "N", "N", "N", "N", "N", "N", "Al", "Al", "Al", "Al", "Al", "Al", "Al", "Al", "N", "N", "N", "N", "N", "N", "N", "N", "Al", "Al", "Al", "Al", "Al", "Al", "Al", "Al", "N", "N", "N", "N", "N", "N", "N", "N", "Al", "Al", "Al", "Al", "Al", "Al", "Al", "Al", "N", "N", "N", "N", "N", "N", "N", "N", "Al", "Al", "Al", "Al", "Al", "Al", "Al", "Al", "N", "N", "N", "N", "N", "N", "N", "N", "Al", "Al", "Al", "Al", "Al", "Al", "Al", "Al", "N", "N", "N", "N", "N", "N", "N", "N", "Al", "Al", "Al", "Al", "Al", "Al", "Al", "Al", "Ga", "Ga", "Sc", "Ga", "Ga", "Ga", "Sc", "Sc", "Sc", "Ga", "Ga", "Ga", "Sc", "Sc", "Sc", "Ga", "Ga", "Ga", "Sc", "Sc", "Sc", "Ga", "Ga", "Ga", "Sc", "Sc", "Sc"], "cartesian_positions_angstrom": [[-5.135, 4.745, -14.475], [-7.216, 1.221, -14.21], [-1.532, 0.279, -14.225], [-2.722, 3.391, -13.998], [-4.661, -0.463, -13.945], [-8.124, 4.255, -13.965], [-1.149, 2.472, -12.307], [-4.006, 1.528, -12.27], [-1.766, 5.423, -12.261], [-6.466, -1.64, -12.036], [-4.694, 6.458, -11.894], [-6.38, 3.524, -11.897], [-6.186, 5.366, -10.382], [-4.717, 2.634, -10.365], [-3.086, 5.458, -10.362], [-7.78, 2.728, -10.312], [-3.143, -0.006, -10.311], [-7.688, -2.629, -10.231], [-6.228, -0.098, -10.223], [-1.59, 2.71, -10.19], [-4.593, 4.445, -9.73], [-6.259, 1.687, -9.706], [-3.037, 7.266, -9.704], [-1.55, 4.493, -9.637], [-3.114, 1.785, -9.636], [-4.682, -0.891, -9.623], [-7.78, 4.502, -9.624], [-7.804, -0.876, -9.612], [-4.644, 4.474, -7.819], [-6.221, 1.781, -7.787], [-3.099, 7.187, -7.786], [-1.557, 4.5, -7.752], [-3.124, 1.788, -7.752], [-4.648, -0.915, -7.739], [-7.744, 4.484, -7.74], [-7.781, -0.889, -7.712], [-4.676, 2.685, -7.187], [-3.11, 5.396, -7.187], [-7.757, 2.687, -7.17], [-3.099, -0.005, -7.169], [-6.19, 5.367, -7.167], [-6.214, -0.007, -7.171], [-7.759, -2.685, -7.169], [-1.567, 2.698, -7.164], [-6.207, 0.0, -5.269], [-7.764, 2.686, -5.272], [-3.102, 0.001, -5.272], [-4.664, 2.693, -5.284], [-6.202, 5.374, -5.272], [0.003, -0.004, -5.268], [-1.562, 2.695, -5.267], [-3.111, 5.383, -5.284], [-7.766, -0.895, -4.684], [-1.556, 4.486, -4.68], [-4.655, -0.898, -4.68], [-6.212, 1.791, -4.677], [-7.761, 4.481, -4.68], [-3.104, 7.174, -4.677], [-3.11, 1.795, -4.68], [-4.655, 4.481, -4.676], [-7.765, -0.897, -2.781], [-1.553, 4.483, -2.781], [-4.659, -0.897, -2.781], [-6.212, 1.793, -2.781], [-7.765, 4.483, -2.781], [-3.106, 7.173, -2.781], [-3.106, 1.793, -2.781], [-4.659, 4.483, -2.781], [-6.212, 0.0, -2.193], [-7.765, 2.69, -2.193], [-3.106, 0.0, -2.193], [-4.659, 2.69, -2.193], [-6.212, 5.38, -2.193], [0.0, 0.0, -2.193], [-1.553, 2.69, -2.193], [-3.106, 5.38, -2.193], [-6.212, 0.0, -0.294], [-7.765, 2.69, -0.294], [-3.106, 0.0, -0.294], [-4.659, 2.69, -0.294], [-6.212, 5.38, -0.294], [0.0, 0.0, -0.294], [-1.553, 2.69, -0.294], [-3.106, 5.38, -0.294], [-7.765, -0.897, 0.294], [-1.553, 4.483, 0.294], [-4.659, -0.897, 0.294], [-6.212, 1.793, 0.294], [-7.765, 4.483, 0.294], [-3.106, 7.173, 0.294], [-3.106, 1.793, 0.294], [-4.659, 4.483, 0.294], [-7.765, -0.897, 2.193], [-1.553, 4.483, 2.193], [-4.659, -0.897, 2.193], [-6.212, 1.793, 2.193], [-7.765, 4.483, 2.193], [-3.106, 7.173, 2.193], [-3.106, 1.793, 2.193], [-4.659, 4.483, 2.193], [-6.212, 0.0, 2.781], [-7.765, 2.69, 2.781], [-3.106, 0.0, 2.781], [-4.659, 2.69, 2.781], [-6.212, 5.38, 2.781], [0.0, 0.0, 2.781], [-1.553, 2.69, 2.781], [-3.106, 5.38, 2.781], [-6.211, -0.006, 4.684], [-7.762, 2.696, 4.678], [-3.109, -0.005, 4.678], [-4.659, 2.687, 4.682], [-6.217, 5.383, 4.673], [0.005, 0.003, 4.684], [-1.55, 2.688, 4.676], [-3.104, 5.382, 4.682], [-7.765, -0.896, 5.285], [-1.544, 4.481, 5.263], [-4.659, -0.903, 5.285], [-6.218, 1.785, 5.268], [-7.76, 4.487, 5.285], [-3.102, 7.182, 5.269], [-3.1, 1.787, 5.263], [-4.67, 4.489, 5.256], [-4.674, 4.491, 7.141], [-3.098, 1.782, 7.158], [-3.098, 7.191, 7.164], [-1.54, 4.481, 7.157], [-6.224, 1.777, 7.163], [-7.771, -0.894, 7.194], [-4.658, -0.911, 7.195], [-7.752, 4.49, 7.194], [-4.662, 2.69, 7.695], [-3.108, 5.381, 7.695], [-7.754, -2.687, 7.79], [-1.566, 2.698, 7.771], [-6.209, -0.011, 7.789], [-7.76, 2.695, 7.773], [-3.107, -0.007, 7.775], [-6.2, 5.373, 7.83], [-4.663, 2.684, 9.548], [-3.104, 5.382, 9.548], [-7.751, -2.675, 9.696], [-6.216, -0.018, 9.695], [-1.594, 2.714, 9.701], [-7.75, 2.705, 9.692], [-3.108, -0.02, 9.696], [-6.177, 5.361, 9.79], [-6.178, 1.797, 10.234], [-3.089, 7.138, 10.234], [-4.563, 4.426, 10.279], [-1.568, 4.544, 10.248], [-3.166, 1.779, 10.247], [-7.803, -0.872, 10.3], [-7.762, 4.482, 10.387], [-4.656, -0.895, 10.388], [-2.685, 5.826, 12.457], [-4.837, 2.127, 12.453], [-2.434, 3.2, 12.764], [-7.71, -0.927, 12.902], [-8.414, 4.684, 13.073], [-5.158, -0.417, 13.07], [-7.518, 1.929, 13.142], [-2.329, 0.171, 13.135], [-5.402, 4.924, 13.359], [-1.293, 2.508, 15.107], [-7.126, 3.64, 15.221], [-3.602, -1.011, 15.225], [-6.536, -1.573, 15.39], [-4.561, 1.954, 15.243], [-2.452, 5.654, 15.247], [-2.953, 3.482, 16.983], [-8.643, 4.39, 17.106], [-5.0, -0.092, 17.178], [-5.511, 4.998, 17.116], [-1.935, 0.503, 17.034], [-7.635, 1.405, 16.984], [-1.398, 2.576, 18.866], [-7.081, 3.495, 18.894], [-3.409, -0.994, 18.962], [-6.489, -1.698, 19.095], [-4.358, 2.001, 19.035], [-2.349, 5.507, 18.932]]}}], "notes_on_the_results": {"notes": ["in 1 of its 4 cells the two crystals have mixed, so the interface isn't abrupt: the barrier there is that of the mixed layer found, and not of the contact's own crystal and face, and the interface energy includes the heat of that reaction, as far as this thin cell and short search let it go", "the search could add or remove atoms at the chemical potentials given, as if from a reservoir, and the interface energy includes what that gained; had the two crystals been their only source, with pure elements left over, the same cells would give 1.98 J/m², or less if those elements reacted in turn"]}, "run_times": ["structure search with the learned potential PET-MAD, 4 runs (120 to 183 atoms): 624 to 906 s each on 16 vCPUs (AMD EPYC).", "r²SCAN relaxation in our DFT code, 4 runs (120 to 183 atoms): 176 to 243 s each on 16 vCPUs (AMD EPYC, Intel Xeon).", "r²SCAN single point in our DFT code (164 atoms): 519 s on 16 vCPUs (AMD EPYC).", "r²SCAN single point in our DFT code, 3 runs (120 to 183 atoms): 132 to 272 s each on 16 vCPUs (AMD EPYC)."]}